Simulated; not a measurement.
{"formula": "CsBi3Se5", "space_group": "Pnma", "property": "relaxed structure and ground state", "method": {"name": "BLYP", "program": "dft", "in_general": "The crystal is relaxed with density functional theory in a plane-wave PAW code, using BLYP, a GGA functional, with spin. DFT starts from a learned potential's guess (PET-MAD or PET-OMat) where that lies near the starting structure, and from the starting structure too where the guess goes far. A few collinear magnetic orders are tried wherever a moment survives, and the relaxation keeps the starting symmetry unless such an order lowers it. All this is at 0 K, for perfectly ordered crystals, without zero-point energy, spin–orbit coupling, a Hubbard U or long-range dispersion forces.", "caveats": ["Spin–orbit coupling, which is left out, may narrow or close this gap. In our tests on 266 insulators with bismuth, pooled over methods from PBE and r²SCAN to hybrids and G₀W₀, it took 0.45 eV off the gap in the median, and up to 1.7."]}, "structure": {"cell": {"a": 23.827, "b": 4.34, "c": 12.907}, "sites": [["Cs", "4c", 0.2131, 0.25, 0.0096], ["Bi", "4c", 0.0227, 0.25, 0.1359], ["Bi", "4c", 0.1212, 0.25, 0.6929], ["Bi", "4c", 0.427, 0.25, 0.9041], ["Se", "4c", 0.0601, 0.25, 0.9149], ["Se", "4c", 0.1508, 0.25, 0.4744], ["Se", "4c", 0.3065, 0.25, 0.2468], ["Se", "4c", 0.3925, 0.25, 0.695], ["Se", "4c", 0.4829, 0.25, 0.1405]], "relaxed_in": "BLYP", "starting_structure": "a measured one from the Crystallography Open Database", "before_relaxation": {"space_group": "Pnma", "cell": {"a": 22.74, "b": 4.171, "c": 12.472}, "sites": [["Cs", "4c", 0.212, 0.25, 0.0115], ["Bi", "4c", 0.0238, 0.25, 0.1366], ["Bi", "4c", 0.1237, 0.25, 0.6937], ["Bi", "4c", 0.4255, 0.25, 0.9062], ["Se", "4c", 0.0633, 0.25, 0.9154], ["Se", "4c", 0.1561, 0.25, 0.4714], ["Se", "4c", 0.3011, 0.25, 0.2526], ["Se", "4c", 0.388, 0.25, 0.6942], ["Se", "4c", 0.4808, 0.25, 0.139]]}}, "values": {"volume_Å3_per_atom": 37.07, "density_g_per_cm3": 5.75, "formation_energy_eV_per_atom": -0.576, "band_gap_eV": 0.97, "least_direct_gap_eV": 1.07, "magnetic_order": "none"}, "measured": ["Measured at an unlisted temperature: a = 22.740 Å, b = 4.171 Å and c = 12.472 Å (Kim et al., Chemical Communications, 2006; COD 7100873). The relaxed volume is 12.8% larger. In the measured cell, the relaxed fractional coordinates put every atom within 0.15 Å of its measured place."], "notes_on_the_results": {"notes": ["Relaxed CsBi₃Se₅: space group Pnma, 36 atoms in the primitive cell, 37.07 Å³ per atom, 5.75 g/cm³", "Neighbours: Cs has 8 Se at 3.78 to 4.09 Å. Bi1 has 6 Se at 2.99 to 3.06 Å [BiSe₆ octahedron]. Bi2 has 6 Se at 2.86 to 3.36 Å. Bi3 has 6 Se at 2.82 to 3.33 Å [BiSe₆ octahedron, uneven bonds, angles 84 to 96°]. Se1 has 4 Bi (1 at 2.99, 2 at 3.00 and 1 at 3.21 Å) and 1 Cs at 3.85 Å. Se2 and Se4 have 3 Bi at 2.82 to 3.06 Å and 2 Cs at 3.93 to 4.09 Å. Se3 has 2 Bi at 2.86 Å (99° apart) and 3 Cs (1 at 3.78 and 2 at 4.05 Å). Se5 has 6 Bi at 3.04 to 3.36 Å.", "Formation energy: −0.576 eV per atom, from bcc Cs (space group Im-3m), rhombohedral Bi (space group R-3m) and trigonal Se (space group P3_121).", "Magnetism: no moments survive from a start with parallel spins.", "Band gap (BLYP): 0.97 eV, indirect, from a point near k = (0, 0.15, 0.21) to the zone-boundary point k = (0, 0, 0.5). At their nearest, the two edges' k-points lie 0.26 Å⁻¹ apart. The least direct gap is 1.07 eV, at a point near k = (0.06, 0, 0.47). Spin–orbit coupling, which is left out, may narrow or close this gap. In our tests on 266 insulators with bismuth, pooled over methods from PBE and r²SCAN to hybrids and G₀W₀, it took 0.45 eV off the gap in the median, and up to 1.7. Here k is in the reciprocal axes of the conventional cell."]}, "run_times": {"this_calculation": ["The learned potential PET-MAD, first guess at the structure, which DFT may not use (36 atoms): 13 s on 4 vCPUs (AMD EPYC).", "BLYP single point (36 atoms, 10 k-points, spin-polarised): 78 s on 4 vCPUs (AMD EPYC).", "BLYP relaxation, 3 runs (36 atoms): from 20 s (10 k-points, 4 steps) to 61 s (42 k-points, 4 steps) on 16 vCPUs, summing to 1.8 min.", "BLYP single point with band energies, 4 runs (36 atoms, 10 k-points): from 22 s (bands at 21 k-points) to 53 s (bands at 25 k-points) on 16 vCPUs, summing to 2.4 min.", "BLYP single point with band energies (36 atoms, 10 k-points, bands at 5 k-points): 38 s on 4 vCPUs (AMD EPYC).", "Together these used 76 vCPU-minutes."]}}